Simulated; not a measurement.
{"material": "amorphous Si₇₇Ca₂₃ oxide", "nominal_atomic_percent": {"Ca": 8.3, "O": 63.9, "Si": 27.8}, "how_its_cells_were_made": "The learned potential PET-MAD-S 1.6 cooled 6 melts of about 101 atoms (starting temperature 3800 to 4300 K) at 83 to 94 K/ps, with its pressure corrected to DFT's, to 45% of their starting temperature, and then to 300 K in a few ps. VASP, in r²SCAN+rVV10 without spin, then relaxed each glass's atoms and volume at 0 K. Springs kept the hot anions from pairing. So fast a quench leaves more disorder than a real glass has, and the composition may really crystallise or unmix.", "cell": "Number 5 of 6. One cell's values scatter about the glass's.", "atoms_in_the_cell": {"Ca": 9, "O": 65, "Si": 28}, "structure": {"method": "A learned potential's quench, last relaxed in r²SCAN+rVV10 by our DFT code.", "cubic_cell_side_angstrom": 11.479, "positions_angstrom": {"Ca": [[9.51, 10.66, 3.44], [10.31, 0.91, 7.4], [11.11, 4.4, 7.66], [5.81, 1.89, 2.29], [5.28, 9.68, 3.36], [4.87, 1.77, 8.2], [11.07, 10.85, 0.1], [3.63, 9.62, 6.55], [3.21, 0.06, 1.6]], "O": [[3.35, 2.78, 10.46], [0.84, 0.76, 6.48], [4.55, 10.87, 8.37], [8.9, 5.08, 10.23], [2.05, 6.83, 9.87], [7.69, 0.64, 0.63], [4.2, 0.74, 3.71], [0.66, 4.61, 2.49], [3.21, 0.13, 10.54], [2.5, 1.51, 8.51], [9.61, 2.88, 6.58], [6.0, 7.23, 3.35], [3.21, 9.52, 2.75], [9.42, 10.73, 5.93], [5.41, 11.1, 1.28], [0.21, 8.52, 9.31], [7.35, 10.66, 2.84], [0.87, 6.43, 7.54], [10.04, 0.82, 2.0], [11.07, 11.04, 9.2], [2.63, 7.75, 0.82], [4.38, 6.59, 10.71], [9.89, 9.54, 1.44], [9.23, 5.45, 6.49], [5.11, 8.49, 5.32], [7.48, 9.42, 0.45], [0.88, 8.19, 2.69], [10.93, 6.02, 9.55], [8.25, 2.87, 1.62], [3.48, 1.37, 6.19], [7.8, 4.0, 8.12], [2.58, 2.99, 4.4], [7.4, 5.07, 2.74], [3.66, 9.03, 10.25], [7.8, 6.63, 8.27], [2.37, 4.6, 0.6], [1.47, 10.17, 0.98], [1.71, 3.27, 6.86], [10.84, 6.44, 3.93], [1.37, 7.65, 5.22], [11.46, 3.66, 0.08], [5.31, 5.62, 5.31], [2.09, 10.21, 8.52], [3.72, 2.32, 1.51], [0.08, 6.17, 0.39], [5.09, 3.53, 7.04], [5.14, 2.98, 4.5], [9.82, 1.71, 11.08], [9.43, 5.24, 1.07], [3.14, 7.67, 7.19], [6.4, 6.49, 0.8], [6.33, 5.15, 9.93], [7.37, 7.16, 5.66], [2.55, 5.43, 5.72], [9.5, 8.1, 6.82], [11.15, 2.68, 9.0], [8.29, 7.6, 2.2], [9.72, 4.08, 3.43], [0.3, 4.28, 5.03], [7.28, 3.87, 5.53], [10.68, 8.94, 4.59], [4.98, 4.3, 0.47], [1.0, 1.43, 10.88], [0.13, 9.6, 6.97], [9.33, 7.52, 11.22]], "Si": [[3.56, 3.51, 0.47], [6.99, 10.76, 1.26], [7.04, 6.59, 2.27], [3.14, 7.58, 10.79], [3.84, 1.97, 4.66], [8.8, 8.51, 0.92], [7.74, 5.25, 9.16], [5.54, 5.65, 11.22], [3.45, 10.39, 9.43], [9.02, 1.52, 1.03], [8.46, 6.88, 6.81], [0.65, 6.98, 9.11], [8.46, 3.96, 6.61], [11.17, 2.44, 10.55], [11.1, 4.87, 3.68], [2.04, 8.92, 1.82], [0.24, 7.79, 4.08], [2.0, 1.66, 6.96], [5.67, 4.07, 5.67], [8.74, 4.34, 2.16], [2.42, 1.49, 10.12], [10.02, 6.02, 11.11], [10.24, 9.38, 6.13], [0.79, 4.82, 0.89], [2.07, 6.82, 6.45], [1.86, 4.02, 5.42], [5.88, 7.12, 5.01], [0.47, 9.91, 8.52]]}}, "density": {"method": "The volume that VASP's r²SCAN+rVV10 gave after the learned potential's quench.", "known_error": "It was 4% from the measured density (root mean square) in 45 oxide glasses and dense films.", "g_per_cm3": 2.4}, "thermal_conductivity": {"method": "Calculated by the harmonic theory of Allen and Feldman, in r²SCAN+rVV10 without spin, by our plane-wave PAW DFT code. That relaxed the cell's atoms again at its volume, to 0.003 eV/Å, and found its force constants by perturbation theory, at 500 eV and Γ. They were interpolated to 4×4×4 wavevectors, with the long-ranged forces of the Born charges. A mode's diffusivity sums its couplings to the others by the heat flux, and we gave that sum's delta function a Gaussian's standard deviation of 1.4 meV, which is four spacings of the lower half of the modes. The modes have Bose–Einstein statistics, and the structure is frozen at every temperature. Anharmonicity, the long free paths of sound waves, any electrons' heat and a film's interfaces are left out.", "known_error": "It usually reads low, and it failed its check on films. For about 55 bulk oxide glasses at room temperature, it gave a median 0.8 of the measured value, and 0.65 to 1.1 for eight in ten. About a quarter of those were measured as diffusivities, which we multiplied by our own heat capacities. For 19 oxide and nitride films the median was 0.8 too, but that range was 0.5 to 1.6, and it predicted the changes between one laboratory's films no better than assuming none. In–Zn and In–Ga–Zn oxides read 0.45 to 0.75, and no oxide of Hf or Zr could be checked. Other temperatures are nearly unchecked, and the cold values can be much lower still, as Si₃N₄'s was at 100 K.", "at_300_k_w_per_m_k": 0.827, "along_x_y_and_z_at_300_k_w_per_m_k": [0.802, 0.858, 0.822], "by_temperature_w_per_m_k": {"100 K": 0.428, "150 K": 0.586, "200 K": 0.694, "250 K": 0.77, "300 K": 0.827, "400 K": 0.905, "500 K": 0.954, "600 K": 0.986}}, "dielectric_response": {"method": "Perturbation theory in r²SCAN+rVV10 by our DFT code, on a shifted 2×2×2 mesh, with the ions' part from the harmonic modes at Γ. One soft mode can dominate that part in a cell.", "known_error": "These weren't themselves checked against measurements. In 356 oxide cells both constants were a median 2% above those of a method in VASP, whose static constant erred by about 25% against measured oxides. That one was 1.6 to 1.8 times too high for five of nine films with much La or Zr, and only 0.4 to 0.6 of the four highest measured constants, those of Nb₂O₅, SrTa₂O₆, LaLuO₃ and a bismuth borate.", "electronic_dielectric_constant": 2.33, "static_dielectric_constant": 5.62, "mean_born_charges_e": {"Ca": 2.3, "O": -1.68, "Si": 3.15}}, "run_times": ["r²SCAN+rVV10 relaxation, perturbation theory with a field and Allen–Feldman sums in our DFT code (102 atoms): 483 s on 16 vCPUs (AMD EPYC)."]}